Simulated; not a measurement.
{"formula": "Rb3NaCr2O8", "space_group": "P-3m1", "property": "Bader charges", "method": {"name": "r²SCAN, with Bader's analysis of the density", "program": "our DFT code", "known_error": "In our tests on over 100 crystals, our DFT code's and VASP's mean charges of an element differed by 0.01 e in the median, and by about 0.3 e at most, in perchlorates, where our DFT code's match a calculation with all the electrons."}, "notes": ["Sites are numbered by element in the order of the structure's list, and are given only where an element's atoms differ by 0.05 e or more.", "A Bader charge is not an oxidation state: in a salt it's usually smaller, and in an alloy it also counts how the atoms share the space.", "Our own script averages the atoms' charges, and gives any maximum of the density on a bond between two like atoms of a non-metal or metalloid to those atoms.", "The remaining notes are on the crystal's structure and ground state.", "In a chromate or an alkali metal's vanadate, the gap in r²SCAN can be too wide, as four were by 15 to 23% in our tests."], "structure": {"cell": {"a": 5.952, "c": 7.759}, "sites": [["Rb", "1a", 0, 0, 0], ["Rb", "2d", "1/3", "2/3", 0.3324], ["Na", "1b", 0, 0, 0.5], ["Cr", "2d", "1/3", "2/3", 0.767], ["O", "2d", "1/3", "2/3", 0.9758], ["O", "6i", 0.1833, 0.8167, 0.6929]], "relaxed_in": "r²SCAN", "starting_structure": "a calculated one, made by putting other elements into a structure from the Materials Project or the Crystallography Open Database and relaxing it with the learned potential PET-OMat"}, "values": {"mean_charges_e": {"Rb": 0.88, "Na": 0.9, "Cr": 2.16, "O": -0.98}, "charges_of_unlike_sites_e": {"O1": -0.92, "O2": -1.01}, "mean_basin_volumes_Å3": {"Rb": 24.9, "Na": 8.4, "Cr": 7.1, "O": 17.6}}, "ground_state": {"method": "r²SCAN", "program": "our DFT code", "energy_above_hull_meV_per_atom": 0, "magnetic_order": "none"}, "run_times": {"this_property": ["Our DFT code, r²SCAN single point with Bader charges (14 atoms, 240 k-points): 24 s on 4 vCPUs (Intel Xeon)."]}}